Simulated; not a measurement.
{"formula": "BaYb(CN2)Cl2", "space_group": "Cm", "property": "band gap", "method": {"name": "HSE06, without phonons or spin–orbit coupling, but for the values that name the coupling", "program": "dft", "known_error": "In our tests on two compounds of divalent ytterbium, HSE06's gap without spin–orbit coupling was 0.3 and 0.85 eV narrower than the measured one."}, "notes": ["The change that spin–orbit coupling makes to the gap is from HSE06 made self-consistent with it.", "HSE06 puts ytterbium's filled 4f levels too high, so a gap that starts from them is too narrow, and far too narrow with the coupling.", "Coordinates of k are in the reciprocal axes of the conventional cell.", "The remaining notes are on the crystal's structure and ground state.", "r²SCAN binds trivalent Yb too weakly, by about 0.6 eV for each Yb atom beyond its usual error, and divalent YbCl₂ by 0.4, in our tests against measurement.", "r²SCAN puts ytterbium's filled 4f states too high, so the real gap may be much wider than r²SCAN's."], "structure": {"cell": {"a": 9.657, "b": 4.237, "c": 7.375, "beta": 97.91}, "sites": [["Ba", "2a", 0, 0, 0], ["Yb", "2a", 0.3644, 0, 0.5432], ["C", "2a", 0.677, 0, 0.7411], ["N", "2a", 0.5612, 0, 0.7926], ["N", "2a", 0.7928, 0, 0.6886], ["Cl", "2a", 0.0511, 0, 0.4354], ["Cl", "2a", 0.3118, 0, 0.1528]], "relaxed_in": "r²SCAN", "starting_structure": "a calculated one from the Open Quantum Materials Database"}, "values": {"band_gap_eV": 2.77, "gap_type": "indirect", "valence_top_at": "zone-boundary point k = (1, 0, 0)", "conduction_bottom_at": "Γ", "least_direct_gap_eV": 2.84, "least_direct_gap_at": "Γ", "band_gap_with_spin_orbit_eV": 2.17, "least_direct_gap_with_spin_orbit_eV": 2.22}, "ground_state": {"method": "r²SCAN", "program": "dft", "energy_above_hull_meV_per_atom": 84, "band_gap_eV": 0.76, "band_gap_with_spin_orbit_eV": 0.34, "magnetic_order": "none"}, "run_times": {"this_property": ["HSE06 single point with band energies, 2 runs (7 atoms): 44 s (30 k-points, bands at 2 k-points) and 3.6 min (108 k-points, bands at 7 k-points) on 16 vCPUs (Intel Xeon).", "HSE06+SOC single point with band energies (7 atoms, 30 k-points, bands at 2 k-points): 3.2 min on 16 vCPUs (Intel Xeon).", "Together these used 2.0 vCPU-hours."]}}